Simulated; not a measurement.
{"formula": "Mn2Ni9Al", "space_group": "P4/mmm", "property": "relaxed structure and formation energy", "method": {"name": "r²SCAN", "program": "dft", "known_error": "On magnetic metals in our tests, it missed measured formation enthalpies by 0.08 eV per atom and volumes by 2% on average. Its competing phases and elements may have used any of our builds. Put on one zero, their energies agreed within 0.13 meV per atom in nine of ten, but about one magnetic run in fifty ended in another state."}, "notes": ["A learned potential took the relaxation's first steps, and DFT finished it. No distortion of lower symmetry was looked for, except any that an order of spins or orbitals brings, so the crystal may be unstable against one.", "The hull is built from a list of measured and predicted phases of these elements, in the same method. Most of those were relaxed by a learned potential and then loosely by DFT, which in a few left the potential's cell as it was.", "In our tests the cohesive energies of 22 transition metals missed by 0.4 eV per atom on average, and a compound carries its elements' errors in proportion.", "The states at the Fermi level are averaged over about 0.1 eV.", "A label such as Ni1 counts that element's sites, in the structure's order.", "The formation energy is relative to antiferromagnetic δ-Mn (lower in r²SCAN than its usual form), ferromagnetic fcc Ni and fcc Al.", "Our list of phases has no other structure of this formula, so none was compared.", "r²SCAN can give a metal moments that are too large, or that the real one lacks, and can choose the wrong order."], "values": {"formation_energy_eV_per_atom": -0.271, "energy_above_hull_meV_per_atom": 6, "cohesive_energy_eV_per_atom": 4.6, "band_gap_eV": 0.0, "states_at_fermi_level_per_eV_per_atom": 0.52, "unenhanced_sommerfeld_coefficient_mJ_per_K2_per_mol_of_atoms": 1.23, "density_g_per_cm3": 8.3, "volume_Å3_per_atom": 11.09, "magnetic_order": "ferromagnetic", "kind_of_order_is_decided_in_this_method": true, "net_moment_μB_per_formula_unit": 11.83, "dimensions_of_bonding": 3, "is_polar": false, "nearest_neighbours_Å": {"Ni–Al": 2.49, "Ni–Ni": 2.49, "Mn–Ni": 2.51}, "neighbours": {"Mn": "12 Ni at 2.51 Å [cuboctahedron]", "Ni1": "8 Ni at 2.49 Å and 4 Al at 2.51 Å [cuboctahedron]", "Ni2": "4 Mn at 2.51 Å and 8 Ni at 2.51 Å [cuboctahedron]", "Ni3": "8 Ni (4 at 2.50 and 4 at 2.51 Å) and 4 Mn at 2.51 Å [cuboctahedron]", "Ni4": "8 Ni (2 at 2.49, 2 at 2.50 and 4 at 2.51 Å), 2 Al at 2.49 Å and 2 Mn at 2.51 Å [cuboctahedron]", "Al": "12 Ni (8 at 2.49 and 4 at 2.51 Å) [cuboctahedron]"}, "shortest_distances_of_other_pairs_Å": {"Mn–Al": 3.51, "Mn–Mn": 3.55, "Al–Al": 3.55}, "lowest_mixture_of_other_formulas": [{"formula": "MnNi3", "space_group": "Pm-3m", "share_of_atoms": 0.667, "formation_energy_eV_per_atom": -0.203, "structure_is_from": "the Materials Project"}, {"formula": "Ni3Al", "space_group": "Pm-3m", "share_of_atoms": 0.333, "formation_energy_eV_per_atom": -0.424, "structure_is_from": "the Materials Project"}], "energy_above_that_mixture_meV_per_atom": 6}, "structure": {"cell": {"a": 3.548, "c": 10.573}, "sites": [["Mn", "2g", 0, 0, 0.3324], ["Ni", "1c", 0.5, 0.5, 0], ["Ni", "2e", 0, 0.5, 0.5], ["Ni", "2h", 0.5, 0.5, 0.3319], ["Ni", "4i", 0, 0.5, 0.165], ["Al", "1a", 0, 0, 0]], "relaxed_in": "r²SCAN", "before_relaxation": {"source": "a calculated one from the Alexandria database", "space_group": "P4/mmm", "cell": {"a": 3.568, "c": 10.663}, "sites": [["Mn", "2g", 0, 0, 0.3327], ["Ni", "1c", 0.5, 0.5, 0], ["Ni", "2e", 0, 0.5, 0.5], ["Ni", "2h", 0.5, 0.5, 0.3326], ["Ni", "4i", 0, 0.5, 0.1665], ["Al", "1a", 0, 0, 0]]}}, "notes_on_the_results": {"notes": ["The relaxed crystal is itself among the listed phases, one from Alexandria."]}, "run_times": {"relaxation_and_ground_state": ["The learned potential PET-OMat, first guess at the structure, which DFT may not use (12 atoms): 8 s on 4 vCPUs (AMD EPYC).", "r²SCAN single point, 6 runs (12 atoms, spin-polarised): from 14 s (100 k-points) to 31 s (324 k-points, light settings) on 4 vCPUs (AMD EPYC), summing to 2.3 min.", "r²SCAN single point, 13 runs (spin-polarised): from 15 s (24 atoms, 162 k-points, light settings) to 68 s (48 atoms, 96 k-points, light settings) on 16 vCPUs, summing to 6.5 min.", "r²SCAN relaxation, 2 runs (spin-polarised): 16 s (12 atoms, 288 k-points, 5 steps) and 32 s (24 atoms, 144 k-points, 4 steps) on 16 vCPUs (AMD EPYC).", "r²SCAN single point with band energies (12 atoms, 726 k-points, bands at 164 k-points, spin-polarised): 26 s on 16 vCPUs (AMD EPYC).", "Together these used 2.2 vCPU-hours."]}}